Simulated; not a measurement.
{"formula": "YIr", "space_group": "Pm-3m", "property": "relaxed structure and ground state", "method": {"name": "r²SCAN", "program": "VASP 6.6.1", "in_general": "The crystal is relaxed with density functional theory in VASP, a plane-wave PAW code, using r²SCAN, a meta-GGA functional, with spin. DFT starts from a learned potential's guess (PET-MAD or PET-OMat) where that lies near the starting structure, and from the starting structure too where the guess goes far. A few collinear magnetic orders are tried wherever a moment survives, and the relaxation keeps the starting symmetry unless such an order lowers it. All this is at 0 K, for perfectly ordered crystals, without zero-point energy, spin–orbit coupling, a Hubbard U or long-range dispersion forces. VASP gives the energies, forces and stresses, and our own optimiser moves the atoms and the cell, with the stress corrected for the finite cutoff."}, "values": {"volume_Å3_per_atom": 19.96, "density_g_per_cm3": 11.69, "formation_energy_eV_per_atom": -0.864, "cohesive_energy_eV_per_atom": 6.48, "band_gap_eV": 0.0, "magnetic_order": "antiferromagnetic", "net_spin_moment_μB_per_formula_unit": 0.0, "largest_atomic_spin_moment_μB": 0.23}, "structure": {"cell": {"a": 3.418}, "sites": [["Y", "1a", 0, 0, 0], ["Ir", "1b", 0.5, 0.5, 0.5]], "relaxed_in": "r²SCAN", "starting_structure": "a measured one from the Crystallography Open Database", "before_relaxation": {"space_group": "Pm-3m", "cell": {"a": 3.4}, "sites": [["Y", "1a", 0, 0, 0], ["Ir", "1b", 0.5, 0.5, 0.5]]}}, "measured": ["Measured at an unlisted temperature: a = 3.400 Å (Zeitschrift für Metallkunde 80, 192, 1989; COD 1523282). The relaxed volume is 1.6% larger."], "notes_on_the_results": {"notes": ["Relaxed YIr: space group Pm-3m, 2 atoms in the primitive cell, 19.96 Å³ per atom, 11.69 g/cm³", "Neighbours: Y has 8 Ir at 2.96 Å and 6 Y at 3.42 Å. Ir has 8 Y at 2.96 Å and 6 Ir at 3.42 Å.", "Formation energy: −0.864 eV per atom, from hcp Y (space group P6_3/mmc, ferromagnetic in r²SCAN, unlike the real metal; the moments lower it by about 40 meV per atom) and fcc Ir (space group Fm-3m).", "Cohesive energy: 6.48 eV per atom, from free atoms. The elements' own are Y 4.13, Ir 7.09. These all leave out spin–orbit coupling, which usually lowers a free atom's energy more than a bound one's, and so would probably lower the crystal's cohesive energy by up to about 0.39 eV per atom.", "Magnetism: undecided, since the lowest states are too close to rank with confidence. The results here are for one of them, which is antiferromagnetic, with no net moment. Spins are opposed in 1/3 of the Ir–Ir pairs at 3.42 Å and in 2/3 at 4.83 Å. The spins form alternating (100) layers, 3.4 Å apart. The moments within atomic spheres, whose radii are about 0.4 of each atom's shortest bond and so grow with it, are Ir ±0.23 μB. DFT often gives a metal weak moments that the real one lacks, so these may not be real.", "This is the lowest state found from six collinear starts. On the structure relaxed from parallel spins, rougher runs with fewer k-points give the states these energies in meV per Ir, by the share of Ir–Ir pairs that are opposed: parallel, 0; this order (1/3 at 3.42 Å), +19.9. With each relaxed and with the full k-points, this state lies 3.3 meV per Ir below parallel spins.", "This order strains the crystal by up to 0.9%, which is averaged out in the structure above.", "Band gap (r²SCAN): none, as the valence and conduction bands overlap, by at least 0.44 eV. The density of states at the Fermi level, averaged over about 0.1 eV, is 0.24 per eV per atom."]}, "run_times": {"this_calculation": ["VASP, r²SCAN single point, 10 runs (light settings): from 29 s (2 atoms, 11×11×11 k-mesh) to 12 min (8 atoms, 256 k-points, spin-polarised) on 4 vCPUs (AMD EPYC), summing to 25 min.", "The learned potential PET-OMat, finite-difference Hessian to precondition DFT's relaxation, 6 runs: from 7 s to 9 s (both of those: 2 atoms) on 4 vCPUs (AMD EPYC), summing to 45 s.", "VASP, r²SCAN relaxation, 2 runs (2 atoms, 1,372 k-points, spin-polarised, 2 steps): 1.8 min each on 4 vCPUs (AMD EPYC).", "VASP, r²SCAN relaxation, 4 runs (spin-polarised): from 69 s (2 atoms, 2,916 k-points, 2 steps) to 9.1 min (4 atoms, 1,728 k-points, 3 steps) on 16 vCPUs, summing to 18 min.", "VASP, r²SCAN single point with band energies (4 atoms, 1,728 k-points, bands at 698 k-points, spin-polarised): 13 min on 16 vCPUs (AMD EPYC).", "Together these used 10 vCPU-hours."]}}